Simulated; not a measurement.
{"property": "migration barrier of a dopant or an impurity", "host": "TiO2", "host_structure": "anatase", "guest": "Cl", "defect": "interstitial Cl", "charge": 1, "unpaired_electrons": 0, "choice_of_charge": "A rough first look in r²SCAN tried the charges +1 and −1. This one was taken as the lowest of those over part of the gap. It needn't be the stable one at a given Fermi level.", "definition": "The highest point of the lowest path that was found on which the guest can travel without end in at least one direction, counted from the defect's lowest form (a form is a relaxed local minimum), at a fixed charge and spin. As for diffusion in equilibrium, the path needn't pass through that form, though a guest that starts there has to get out of it first. The guest may take a host atom's site while that atom stays beside it (within 3.3 Å for the lowest form, unless the path has a lower one, and about 4.7 Å on the way, or 0.3 Å more in the larger cell). It leaves out the energy to form the defect, and any trapping at others.", "method": "Plane-wave PAW DFT in our DFT code, on the host's r²SCAN lattice, with the supercell fixed and all atoms free. Forms were relaxed from many starts and joined by climbing-image elastic bands, in r²SCAN at 420 eV, in 96 sites with one mean-value k-point. The search then went on from its low forms and hops in 216 sites with one mean-value k-point. In all it took 143 relaxations and 105 bands in r²SCAN. r²SCAN's barrier is from single points on the deciding structures, at 520 eV with 2×2×2 k-points. HSE06's adds to each of those the change from r²SCAN to HSE06 in the 96-site cell, where both relaxed the forms and the bands. HSE06 had no search of its own. The barrier has no spin polarisation. Single points at 420 eV, with the searches' k-points, then tested the lowest form and the highest saddle against r²SCAN's triplet and, if that lay under 2.5 eV above, against a start with opposite spins. Warnings about magnetism can come from those. A charged cell has a uniform background, and no correction, which would nearly cancel in a barrier. There is no zero-point, thermal, spin–orbit or added dispersion term.", "known_errors": "Against measured barriers of interstitials, r²SCAN missed 13 in covalent semiconductors, mostly silicon, by 0.11 eV on average (at worst 0.75 too low); 5 of H, Li and He in TiO₂, SnO₂ and In₂O₃ by 0.42 eV on average (at worst 1.15 too low); and 10 loosely measured ones, most in nitrides, by 0.43 eV on average (at worst 1.15 too low). HSE06 did about as well. None was of a halogen or in HfO₂, ZrO₂ or Al₂O₃, and a measured barrier can include trapping or be along a harder direction. The search can miss a lower form or path. A second one, with other random starts and twice the effort, moved 3 of 97 barriers by over 0.1 eV. VASP, on the same structures, came within 0.02 eV of 18 r²SCAN barriers of closed-shell defects in hosts with a gap, on average, and 0.11 at worst.", "migration_barrier_eV": {"r2SCAN": 1.09, "HSE06": 0.95}, "r2SCAN_barrier_is_for_travel": "within the (0 0 1) plane", "directions": {"about": "These are r²SCAN's as relaxed, and those by extent count from form A. Directions and planes are in the conventional cell, and stand for their equivalents, which together may span more dimensions than one path does. All but the lowest had a lighter search, and so are upper bounds.", "r2SCAN_barriers_by_extent_of_travel_eV": {"within the (0 0 1) plane": 1.09, "in all three dimensions": 1.13}, "if_it_never_rests_on_a_host_site": {"r2SCAN_barrier_eV": 1.05, "from_a_form_whose_r2SCAN_energy_is_eV": 0.04, "which_is": "Cl 0.7 Å from a site of O, with a displaced O atom 3.1 Å from it. Nearest to the guest are 3 Ti at 2.34 to 2.45 Å and 4 O at 2.63 to 2.70 Å."}}, "path": {"about": "Structures and energies here are r²SCAN's as relaxed, before the final single points, and energies count from form A. A letter stands for all of a form's copies by symmetry, and a hop may be taken either way. Up to five of the lowest forms are listed, with those on the path. Other atoms than those named may lie well off their sites.", "forms": {"A": {"r2SCAN_energy_eV": 0.0, "is": "Cl 0.6 Å from a site of O, with a displaced O atom 2.7 Å from it. Nearest to the guest are 3 Ti at 2.31 to 2.49 Å and 5 O at 2.68 to 2.77 Å."}, "B": {"r2SCAN_energy_eV": 0.04, "is": "Cl 0.7 Å from a site of O, with a displaced O atom 3.1 Å from it. Nearest to the guest are 3 Ti at 2.34 to 2.45 Å and 4 O at 2.63 to 2.70 Å."}, "C": {"r2SCAN_energy_eV": 0.07, "is": "Cl 0.8 Å from a site of O, with a displaced O atom 2.7 Å from it. Nearest to the guest are 3 Ti at 2.34 to 2.50 Å and 5 O at 2.61 to 2.82 Å."}, "D": {"r2SCAN_energy_eV": 0.08, "is": "Cl 0.6 Å from a site of O, with a displaced O atom 2.8 Å from it. Nearest to the guest are 3 Ti at 2.34 to 2.50 Å and 5 O at 2.66 to 2.78 Å."}, "E": {"r2SCAN_energy_eV": 0.25, "is": "Cl between the sites. Nearest to the guest are 1 O at 1.76 Å and 1 O at 2.17 Å."}, "F": {"r2SCAN_energy_eV": 0.92, "is": "Cl between the sites. Nearest to the guest are 1 O at 1.67 Å."}}, "hops": [{"hop": 1, "between": ["E", "F"], "largest_moves": "Cl by 1.6 Å", "r2SCAN_energies_along_it_eV": [0.25, 0.47, 0.68, 0.94, 1.04, 1.09, 1.0, 0.92], "is_the_highest": true}, {"hop": 2, "between": ["E", "E"], "largest_moves": "Cl by 1.2 Å", "r2SCAN_energies_along_it_eV": [0.25, 0.36, 0.53, 0.36, 0.25]}], "a_sequence_of_hops_that_repeats": [1, 1, 2], "at_the_highest_saddle": "Nearest to the guest are 1 O at 1.64 Å.", "r2SCAN_top_of_the_lowest_path_found_that_passes_through_A_as_relaxed_eV": 1.38}, "r2SCAN_as_relaxed_by_sites_in_the_supercell_eV": {"96": 1.03, "216": 1.09, "96, for the larger cell's form and saddle": 1.03}, "structures": {"about": "The cells are the host's r²SCAN ones. The atoms are those within 4.5 Å of the guest, in Å from it, as r²SCAN relaxed them. The saddle needn't lie beside the lowest form.", "space_group": "I4_1/amd (141)", "conventional_cell_ang": [[3.778, 0.0, 0.0], [0.0, 3.778, 0.0], [0.0, 0.0, 9.583]], "supercell_ang": [[0.0, 11.334, -9.583], [-11.334, 0.0, -9.583], [-11.334, 0.0, 9.583]], "lowest_form": ["Cl 0.00 0.00 0.00", "Ti 0.40 -2.27 0.11", "Ti 0.40 2.27 0.11", "Ti 0.40 0.00 -2.46", "O -2.65 0.00 -0.37", "O 0.40 1.91 -1.87", "O 0.40 -1.91 -1.87", "O -1.51 -2.27 0.49", "O -1.51 2.27 0.49", "O 0.39 -2.04 2.06", "O 0.39 2.04 2.06", "O 2.26 1.95 0.44", "O 2.26 -1.95 0.44", "O -1.42 0.00 2.79", "O -1.48 0.00 -2.83", "Ti -1.52 -1.91 2.43", "Ti -1.52 1.92 2.43", "O 2.21 0.00 2.80", "O 2.27 0.00 -2.77", "Ti 2.29 1.89 2.43", "Ti 2.29 -1.89 2.43", "Ti -3.38 -1.97 0.03", "Ti -3.38 1.97 0.03", "O 0.49 -3.96 -0.43", "O 0.49 3.96 -0.43", "O -4.10 0.00 -0.39", "O 4.12 0.00 -0.38", "Ti -3.39 0.00 -2.38", "O -3.40 -1.76 1.99", "O -3.40 1.76 1.99", "O -3.38 -1.88 -1.94", "O -3.38 1.88 -1.94", "O 0.40 0.00 -4.35"], "highest_saddle": ["Cl 0.00 0.00 0.00", "O -0.71 -0.37 1.44", "Ti 2.17 0.23 0.72", "O 1.90 0.20 -1.32", "Ti -2.41 0.19 0.73", "O 2.02 -1.71 0.33", "O -0.20 -1.69 -2.08", "O -2.38 0.20 -1.28", "O 1.89 2.09 0.33", "O -0.19 2.00 -2.01", "O -2.36 -1.72 0.26", "O -2.09 2.03 0.38", "Ti 1.76 -1.73 -1.68", "O 1.63 0.22 2.52", "Ti 1.74 2.12 -1.67", "Ti -2.14 -1.72 -1.67", "Ti -0.22 0.25 3.30", "Ti -2.10 2.07 -1.65", "O -0.18 -3.43 1.16", "O -2.18 0.33 2.93", "Ti 1.73 -3.53 0.77", "O -0.17 -1.69 3.65", "O 3.85 0.23 1.24", "O -0.17 3.90 1.18", "O 1.65 -3.57 -1.23", "O -0.14 2.09 3.59", "Ti -2.08 -3.56 0.76", "O -4.10 0.20 1.28", "O -2.02 -3.59 -1.24", "Ti -0.20 -1.70 -4.00", "O 1.73 -1.71 -3.62", "Ti 1.73 3.97 0.78", "O -0.17 0.20 -4.41", "O 1.66 3.98 -1.22"]}, "warnings_in_any_run_including_those_set_aside": {"cutoff_below_recommended": "The cutoff of 420 eV is below the recommended 500 eV.", "changed_orbitals": "An atom's p, d or f electrons moved to other orbitals or atoms between two SCF runs.", "neb_end_point": "The last end point is at least 0.647 eV higher than another geometry on the same side of the energy maximum, so the barrier from this end point is underestimated.", "lost_moment": "An atom or the cell lost its initial magnetic moment."}, "run_times": ["a first look at one charge, with several r²SCAN relaxations side by side, in our DFT code (97 atoms): 243 s on 16 vCPUs (AMD EPYC).", "a stretch of the search, which is many r²SCAN relaxations and elastic bands, in our DFT code, 6 runs (97 to 217 atoms): 1,133 to 7,103 s each on 16 vCPUs (AMD EPYC, Intel Xeon).", "r²SCAN single point, in our DFT code, 2 runs (97 atoms): 24 to 26 s each on 16 vCPUs (AMD EPYC).", "r²SCAN single point, at the higher cutoff and on the finer mesh, in our DFT code, 6 runs (217 atoms): 190 to 288 s each on 16 vCPUs (AMD EPYC).", "relaxations in r²SCAN and then in HSE06, in our DFT code, 3 runs (97 atoms): 96 to 145 s each on 16 vCPUs (AMD EPYC).", "elastic bands in r²SCAN and then in HSE06, with their ends' relaxations, in our DFT code, 3 runs (97 atoms): 646 to 902 s each on 16 vCPUs (AMD EPYC).", "HSE06 single point, in our DFT code (97 atoms): 57 s on 16 vCPUs (AMD EPYC).", "r²SCAN single points that test a closed shell against spin-polarised states, in our DFT code, 3 runs (97 to 217 atoms): 65 to 285 s each on 16 vCPUs (AMD EPYC)."]}